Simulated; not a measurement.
{"formula": "Au2InAl", "space_group": "P2_1/m", "property": "optical response and colour of a metal", "method": {"name": "r²SCAN", "program": "dft", "known_error": "In our tests on 21 metals, its reflectance near 633 nm missed the measured one by 4 percentage points in the median, but by 19 to 28 in copper, TiN and AuAl₂, and in an earlier test by 38 in VN."}, "notes": ["The spectrum is that of independent particles, without local fields or spin–orbit coupling. The free electrons' damping isn't calculated, but taken as 0.1 eV. The transitions between bands are smeared by 0.1 eV, and their lifetimes, which would smooth peaks and dips, are left out.", "A reflectance is a flat surface's at normal incidence, and the colour is that of its mirror reflection in daylight. They and ε are means over polarisations. The film is free-standing and has that mean ε, and the sunlight is AM1.5G. The sphere is far smaller than the wavelength, and a value for a range is a mean over photon energy. The dip is the lowest clear local minimum from 390 to 750 nm, and its place is only rough.", "r²SCAN puts the filled d bands of Au too high, so any transitions from them begin too low, in a true metal by some tenths of an eV.", "The lowest plasmon is taken as the first energy at which ε₁ rises through zero with an ε₂ under 2, or under 5 if that zero is sharp. The strongest peak of energy loss can lie far higher. Over 8 eV ε₁ often grazes zero, so the plasmon can be many eV wide, and another zero could have counted. Its energy hasn't been tested against measurement."], "values": {"unscreened_plasma_energy_of_free_electrons_eV": 7.06, "least_unscreened_plasma_energy_over_polarisations_eV": 5.82, "polarisation_of_plasmon_and_onset": "in the direction in which the crystal conducts best", "lowest_plasmon_eV": 12.22, "interband_onset_eV": null, "reflectance_percent": {"450 nm": 74, "550 nm": 71, "633 nm": 73, "650 nm": 74}, "permittivity_at_633_nm": {"ε1": -17, "ε2": 21}, "dip_in_reflectance": {"wavelength_nm": 520, "reflectance_percent": 71}, "interband_ε2": {"0.5 eV": 109, "0.75 eV": 75, "1 eV": 51, "1.25 eV": 34, "1.5 eV": 27, "2 eV": 20, "3 eV": 9.6, "5 eV": 3.8}, "plasmonic_quality_−ε1/ε2_at_633_nm": 0.85, "colour_CIELAB": {"L*": 88, "a*": 2, "b*": -2, "C*": 3}, "sunlight_absorbed_by_an_opaque_piece_percent": 22, "daylight_through_a_10_nm_film_percent": 19, "width_of_hyperbolic_range_eV": 0.0, "absorption_of_a_small_sphere_in_water_um2_per_um3": {"400 to 700 nm": 11, "700 to 1350 nm": 2.6}, "mean_interband_ε2_from_800_to_2500_nm": 55}, "structure": {"cell": {"a": 5.54, "b": 4.115, "c": 6.999, "beta": 107.72}, "sites": [["Au", "2e", 0.1838, 0.25, 0.2623], ["Au", "2e", 0.1975, 0.25, 0.8322], ["In", "2e", 0.7158, 0.25, 0.4315], ["Al", "2e", 0.682, 0.25, 0.922]], "relaxed_in": "r²SCAN", "starting_structure": "a calculated one from the Alexandria database"}, "ground_state": {"method": "r²SCAN", "program": "dft", "energy_above_hull_meV_per_atom": 33, "magnetic_order": "none"}, "notes_on_the_results": {"notes": ["The free electrons' plasma energy is 7.06 eV (8.1 along b, 7.1 at 17° from c and 5.8 at 34° from a). The plasmon is given for light polarised in the direction in which the crystal conducts best. With the transitions between bands, the lowest plasmon lies at 12.22 eV, where that polarisation's ε₁ rises through zero and ε₂, with the free electrons' part, is 1.4.", "For light polarised in the direction in which the crystal conducts best, the ε₂ of the transitions between bands is already over 1 at 0.3 eV, the lowest energy that is looked at, so no onset is given. A clear window, in which it stays under 1 just above the plasmon, is looked for only where the plasmon lies under 5 eV.", "At 633 nm, by axis, ε is −25 + 21i along c, −18 + 16i along b and −9.4 + 24i perpendicular to the bc plane. Depending on the polarisation, the reflectance runs from 65 to 79%, a contrast of 15 points by the unrounded values.", "The absorption of a small sphere of it in water has no strong, clear peak between 0.5 and 5 eV, but rises to 142 μm² per μm³ by 5 eV. The sphere's plasmon needs ε₁ near −3.5 and a small ε₂."]}, "run_times": {"this_property": ["r²SCAN single point with independent-particle optics (8 atoms, 420 k-points, 210-point k-mesh for the optics, 101 bands, k·p interpolation between the k-points): 96 s on 4 vCPUs (AMD EPYC)."]}}